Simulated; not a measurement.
{"formula": "RbTlUO4", "space_group": "I4mm", "property": "spin–orbit splittings at the band edges", "method": {"name": "r²SCAN with spin–orbit coupling", "program": "dft", "known_error": "In our tests on 11 semiconductors with no atom heavier than tellurium, r²SCAN's split-off energies were typically 5% under the measured ones (in Carrier and Wei, arXiv:cond-mat/0403409), while its gaps are usually too narrow, and its spin splittings have had only one test against measurement (Sakano et al., arXiv:1205.3005)."}, "notes": ["The bands, and so the gap, were made self-consistent with spin–orbit coupling, with no atom moved.", "Coordinates of k are in the reciprocal axes of the conventional cell.", "The remaining notes are on the crystal's structure and ground state.", "Where empty 5f levels set the gap, that in r²SCAN can be far narrower than a hybrid functional's, and we haven't tested it against measurement.", "With spin–orbit coupling a gap in r²SCAN is usually too narrow, so it needn't be nearer the real one than the gap without."], "caution": "Some of these results are doubtful; see the notes after them.", "structure": {"cell": {"a": 4.371, "c": 14.061}, "sites": [["Rb", "2a", 0, 0, 0], ["Tl", "2a", 0, 0, 0.3015], ["U", "2a", 0, 0, 0.6605], ["O", "2a", 0, 0, 0.5249], ["O", "2a", 0, 0, 0.7971], ["O", "4b", 0, 0.5, 0.1615]], "relaxed_in": "r²SCAN", "starting_structure": "a calculated one from the Alexandria database"}, "values": {"r²SCAN_gap_without_the_coupling_eV": 2.11, "r²SCAN_gap_with_the_coupling_eV": 1.6, "valence_top_at": "near k = (0.02, 0.02, 0)", "conduction_bottom_at": "near k = (0.46, 0.46, 0)", "valence_spin_splitting_meV": 18, "valence_spin_splitting_coefficient_α_eV_Å": 0.21, "conduction_spin_splitting_meV": 35, "conduction_spin_splitting_coefficient_α_eV_Å": 0.2}, "ground_state": {"method": "r²SCAN", "program": "dft", "energy_above_hull_meV_per_atom": 7, "magnetic_order": "none"}, "notes_on_the_results": {"notes": ["r²SCAN's gap with the coupling, 1.60 eV, is well under HSE06's with spin–orbit coupling, 3.07, which can make the spin splittings many times too large.", "Without the coupling, the valence edge at Γ has three levels within 517 meV. With it, the second pair of levels there lies 326 meV lower than the first, and the third 1.68 eV lower. The closest fit to one threefold level has a split-off energy of 1.46 eV. That doesn't count as a value, since levels so far apart may be unrelated, and fit by chance.", "Without the coupling, the conduction edge isn't a threefold level that lies clear of the other bands, so it gets no split-off energy.", "Spins at the valence edge: the band's two branches lie 18 meV apart. The edge lies 0.042 Å⁻¹ from Γ, where time reversal makes them meet, and 4.9 meV higher than the band there. Near Γ they part by 2αk, with a linear coefficient α of 0.21 eV Å across [0 0 1] and next to nothing along it. The spins circle round the point at right angles to k, in Rashba's pattern. Their component along any one axis makes up at most 50% of their squared length, with each direction of k weighted by its splitting squared. Rashba's pattern makes up 100% of the spins' squared length, with the same weights.", "Spins at the conduction edge: the band's two branches lie 35 meV apart. The edge lies 0.085 Å⁻¹ from the zone-boundary point k = (0.5, 0.5, 0), where time reversal makes them meet, and 7.3 meV lower than the band there. Near that point they part by 2αk, with a linear coefficient α of 0.20 eV Å along [1 1 0], 0.15 along [1 −1 0], and next to nothing at right angles to both. The spins circle round the point at right angles to k, in Rashba's pattern. Their component along any one axis makes up at most 64% of their squared length, with each direction of k weighted by its splitting squared. The points that are equivalent to it, or nearly, have other axes, and over them all the share is 50%. Rashba's pattern makes up 98% of the spins' squared length, with the same weights."]}, "run_times": {"this_property": ["r²SCAN+SOC single point with band energies (7 atoms, 64 k-points, with a search for the band edges over many further k-points): 11 s on 16 vCPUs (Intel Xeon)."]}}